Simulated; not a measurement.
{"series": "The ions of RhL2 (L neutral), in the gas", "what_changes": "the ligand L", "about": "These values are gathered from the members' own records, and the series may have further members that aren't given here. A pair of members is compared in the methods that have both. The methods disagree on it if two put it in opposite orders, each by more than any stated margin, and it's otherwise too close to tell if one is within that margin. Signs are counted likewise. A percentage is null where the mean size is within the margin. Agreement between methods doesn't show that they're right.", "quantities": [{"quantity": "the vertical ionisation energy, in eV", "methods_and_checks": ["Single points in PySCF, in a triple-zeta basis with diffuse functions (quadruple zeta for CCSD(T)), on ωB97X-D3(BJ) structures, with a shared spin–orbit shift and, unless the value is vertical, zero-point energy. A member may never have been made. The check that follows covers only the members that are marked as within it. On 24 measured vertical ionisation energies of transition metals' compounds (d⁰ and d¹⁰ halides and oxides, metallocenes and two carbonyls), ωB97M-V is off by a mean of 0.22 eV (2.3%), which passes the limit of 5% that was set beforehand, as do its trends."], "members": [{"member": "Rh(C2H4)2 (L = C2H4, ethylene)", "ωB97M-V": 7.05, "PBE0-D3(BJ)": 7.01, "r²SCAN-D4": 7.02, "B2GP-PLYP-D3(BJ)": 7.23, "CCSD(T)": 7.11}, {"member": "Rh(CO)2 (L = CO, carbonyl)", "note": "In ωB97M-V, Rh(CO)2⁺ at the neutral's structure is a mixture of spins (⟨S²⟩ is 0.36, against 0.00 for a pure singlet), and no energy is corrected for that.", "ωB97M-V": 8.0, "PBE0-D3(BJ)": 8.22, "r²SCAN-D4": 8.35, "B2GP-PLYP-D3(BJ)": 8.44, "CCSD(T)": 8.19}, {"member": "Rh(PF3)2 (L = PF3, trifluorophosphine)", "note": "In ωB97M-V, Rh(PF3)2⁺ at the neutral's structure is a mixture of spins (⟨S²⟩ is 0.19, against 0.00 for a pure singlet), and no energy is corrected for that.", "ωB97M-V": 8.14, "PBE0-D3(BJ)": 8.19, "r²SCAN-D4": 8.13, "B2GP-PLYP-D3(BJ)": 8.44}], "agreement": {"margin": 0.05, "all methods": {"on_each_member's_sign": {"agree": 3, "disagree": 0}, "on_each_pair's_order": {"agree": 2, "disagree": 1}}, "PBE0-D3(BJ) against ωB97M-V": {"on_each_member's_sign": {"agree": 3, "disagree": 0}, "on_each_pair's_order": {"agree": 2, "disagree": 0, "too_close_to_tell": 1}, "mean_difference": 0.0767, "mean_absolute_difference_as_percent_of_the_mean_size": 1.3, "mean_absolute_difference_in_changes_between_members_as_percent_of_their_mean_size": 23.9}, "r²SCAN-D4 against ωB97M-V": {"on_each_member's_sign": {"agree": 3, "disagree": 0}, "on_each_pair's_order": {"agree": 2, "disagree": 1}, "mean_difference": 0.103, "mean_absolute_difference_as_percent_of_the_mean_size": 1.7, "mean_absolute_difference_in_changes_between_members_as_percent_of_their_mean_size": 34.9}, "B2GP-PLYP-D3(BJ) against ωB97M-V": {"on_each_member's_sign": {"agree": 3, "disagree": 0}, "on_each_pair's_order": {"agree": 2, "disagree": 0, "too_close_to_tell": 1}, "mean_difference": 0.307, "mean_absolute_difference_as_percent_of_the_mean_size": 4.0, "mean_absolute_difference_in_changes_between_members_as_percent_of_their_mean_size": 23.9}, "CCSD(T) against ωB97M-V": {"on_each_member's_sign": {"agree": 2, "disagree": 0}, "on_each_pair's_order": {"agree": 1, "disagree": 0}, "mean_difference": 0.125, "mean_absolute_difference_as_percent_of_the_mean_size": 1.7, "mean_absolute_difference_in_changes_between_members_as_percent_of_their_mean_size": 13.7}}}, {"quantity": "the adiabatic ionisation energy, in eV", "methods_and_checks": ["Single points in PySCF, in a triple-zeta basis with diffuse functions (quadruple zeta for CCSD(T)), on ωB97X-D3(BJ) structures, with a shared spin–orbit shift and, unless the value is vertical, zero-point energy. A member may never have been made. Each ion has the lowest form that any start reached. Other isomers weren't searched for, and may lie lower. The check that follows covers only the members that are marked as within it. On 23 measured adiabatic ionisation energies of transition metals' compounds (small oxides, carbonyls, Cp compounds and three monofluorides), ωB97M-V is off by a mean of 0.22 eV (2.9%), which passes the limit of 5% that was set beforehand, as do its trends."], "members": [{"member": "Rh(C2H4)2 (L = C2H4, ethylene)", "note": "The methods disagree on the spin of Rh(C2H4)2⁺: the triplet is lower in ωB97M-V, by up to 0.07 eV. The relaxed Rh(C2H4)2⁺ is taken as the singlet in every method.", "ωB97M-V": 6.96, "PBE0-D3(BJ)": 6.88, "r²SCAN-D4": 6.79, "B2GP-PLYP-D3(BJ)": 6.85, "CCSD(T)": 6.77}, {"member": "Rh(CO)2 (L = CO, carbonyl)", "note": "The methods disagree on the spin of Rh(CO)2⁺: the triplet is lower in ωB97M-V, by up to 0.08 eV. The relaxed Rh(CO)2⁺ is taken as the singlet in every method.", "ωB97M-V": 7.66, "PBE0-D3(BJ)": 7.86, "r²SCAN-D4": 8.0, "B2GP-PLYP-D3(BJ)": 7.98, "CCSD(T)": 7.78}, {"member": "Rh(PF3)2 (L = PF3, trifluorophosphine)", "ωB97M-V": 7.5, "PBE0-D3(BJ)": 7.52, "r²SCAN-D4": 7.49, "B2GP-PLYP-D3(BJ)": 7.56}], "agreement": {"margin": 0.05, "all methods": {"on_each_member's_sign": {"agree": 3, "disagree": 0}, "on_each_pair's_order": {"agree": 3, "disagree": 0}}, "PBE0-D3(BJ) against ωB97M-V": {"on_each_member's_sign": {"agree": 3, "disagree": 0}, "on_each_pair's_order": {"agree": 3, "disagree": 0}, "mean_difference": 0.0467, "mean_absolute_difference_as_percent_of_the_mean_size": 1.4, "mean_absolute_difference_in_changes_between_members_as_percent_of_their_mean_size": 40.0}, "r²SCAN-D4 against ωB97M-V": {"on_each_member's_sign": {"agree": 3, "disagree": 0}, "on_each_pair's_order": {"agree": 3, "disagree": 0}, "mean_difference": 0.0533, "mean_absolute_difference_as_percent_of_the_mean_size": 2.4, "mean_absolute_difference_in_changes_between_members_as_percent_of_their_mean_size": 72.9}, "B2GP-PLYP-D3(BJ) against ωB97M-V": {"on_each_member's_sign": {"agree": 3, "disagree": 0}, "on_each_pair's_order": {"agree": 3, "disagree": 0}, "mean_difference": 0.09, "mean_absolute_difference_as_percent_of_the_mean_size": 2.2, "mean_absolute_difference_in_changes_between_members_as_percent_of_their_mean_size": 61.4}, "CCSD(T) against ωB97M-V": {"on_each_member's_sign": {"agree": 2, "disagree": 0}, "on_each_pair's_order": {"agree": 1, "disagree": 0}, "mean_difference": -0.035, "mean_absolute_difference_as_percent_of_the_mean_size": 2.1, "mean_absolute_difference_in_changes_between_members_as_percent_of_their_mean_size": 44.3}}}, {"quantity": "the adiabatic electron affinity, in eV", "methods_and_checks": ["Single points in PySCF, in a triple-zeta basis with diffuse functions (quadruple zeta for CCSD(T)), on ωB97X-D3(BJ) structures, with a shared spin–orbit shift and, unless the value is vertical, zero-point energy. A member may never have been made. Each ion has the lowest form that any start reached. Other isomers weren't searched for, and may lie lower. The check that follows covers only the members that are marked as within it. On 36 measured adiabatic electron affinities of transition metals' compounds (mostly oxides and carbonyls, with only two halides), ωB97M-V is off by a mean of 0.20 eV (9.8%), which passes the limit of 12% that was set beforehand, as do its trends."], "members": [{"member": "Rh(C2H4)2 (L = C2H4, ethylene)", "note": "ωB97M-V is 0.38 eV from CCSD(T) for this value, so the main value is unsure. In B2GP-PLYP-D3(BJ) the vertical affinity is above the adiabatic one, by up to 0.15 eV in electronic energy, which a method's own lowest structures and states couldn't give. These are single points on ωB97X-D3(BJ)'s, so at least one of the two values is poor there.", "ωB97M-V": 0.9, "PBE0-D3(BJ)": 0.99, "r²SCAN-D4": 1.16, "B2GP-PLYP-D3(BJ)": 1.31, "CCSD(T)": 1.28}, {"member": "Rh(CO)2 (L = CO, carbonyl)", "note": "ωB97M-V is 0.41 eV from CCSD(T) for this value, so the main value is unsure.", "ωB97M-V": 1.82, "PBE0-D3(BJ)": 2.01, "r²SCAN-D4": 2.23, "B2GP-PLYP-D3(BJ)": 2.53, "CCSD(T)": 2.23}, {"member": "Rh(PF3)2 (L = PF3, trifluorophosphine)", "ωB97M-V": 2.42, "PBE0-D3(BJ)": 2.43, "r²SCAN-D4": 2.53, "B2GP-PLYP-D3(BJ)": 2.85}], "agreement": {"margin": 0.05, "all methods": {"on_each_member's_sign": {"agree": 3, "disagree": 0}, "on_each_pair's_order": {"agree": 3, "disagree": 0}}, "PBE0-D3(BJ) against ωB97M-V": {"on_each_member's_sign": {"agree": 3, "disagree": 0}, "on_each_pair's_order": {"agree": 3, "disagree": 0}, "mean_difference": 0.0967, "mean_absolute_difference_as_percent_of_the_mean_size": 5.6, "mean_absolute_difference_in_changes_between_members_as_percent_of_their_mean_size": 11.8}, "r²SCAN-D4 against ωB97M-V": {"on_each_member's_sign": {"agree": 3, "disagree": 0}, "on_each_pair's_order": {"agree": 3, "disagree": 0}, "mean_difference": 0.26, "mean_absolute_difference_as_percent_of_the_mean_size": 15.2, "mean_absolute_difference_in_changes_between_members_as_percent_of_their_mean_size": 19.7}, "B2GP-PLYP-D3(BJ) against ωB97M-V": {"on_each_member's_sign": {"agree": 3, "disagree": 0}, "on_each_pair's_order": {"agree": 3, "disagree": 0}, "mean_difference": 0.517, "mean_absolute_difference_as_percent_of_the_mean_size": 30.2, "mean_absolute_difference_in_changes_between_members_as_percent_of_their_mean_size": 19.7}, "CCSD(T) against ωB97M-V": {"on_each_member's_sign": {"agree": 2, "disagree": 0}, "on_each_pair's_order": {"agree": 1, "disagree": 0}, "mean_difference": 0.395, "mean_absolute_difference_as_percent_of_the_mean_size": 29.0, "mean_absolute_difference_in_changes_between_members_as_percent_of_their_mean_size": 3.3}}}, {"quantity": "the peak of the total cross section for ionisation by electrons, in Å²", "methods_and_checks": ["The binary-encounter-Bethe (BEB) model, on PySCF's Hartree–Fock orbitals with its threshold moved to DFT's ionisation energy, or on G₀W₀'s levels from ωB97X-D3(BJ). Both have core potentials beyond Ne. On 1 measured peak cross section of a transition metal's compound, BEB on Hartree–Fock's levels is off by 0.30 Å² (2.0%), but that is too few to judge."], "members": [{"member": "Rh(C2H4)2 (L = C2H4, ethylene)", "BEB on Hartree–Fock's levels": 17.4, "BEB on G₀W₀'s levels": 20.4}, {"member": "Rh(CO)2 (L = CO, carbonyl)", "BEB on Hartree–Fock's levels": 11.1, "BEB on G₀W₀'s levels": 13.1}, {"member": "Rh(PF3)2 (L = PF3, trifluorophosphine)", "BEB on Hartree–Fock's levels": 15.3, "BEB on G₀W₀'s levels": 18.8}], "agreement": {"BEB on G₀W₀'s levels against BEB on Hartree–Fock's levels": {"on_each_member's_sign": {"agree": 3, "disagree": 0}, "on_each_pair's_order": {"agree": 3, "disagree": 0}, "mean_difference": 2.83, "mean_absolute_difference_as_percent_of_the_mean_size": 19.4, "mean_absolute_difference_in_changes_between_members_as_percent_of_their_mean_size": 23.8}}}, {"quantity": "the mean static electronic polarisability, in Å³", "methods_and_checks": ["ωB97M-V without its VV10 term, in PySCF, with all electrons in x2c-TZVPPall and diffuse functions. The polarisability is the electronic part alone, from the dipole in small static fields. The check that follows covers only the members that are marked as within it. On 16 measured polarisabilities (of hydrides, halides, three metallocenes and OsO4), ωB97M-V is off by a mean of 0.31 Å³ (3.6%), which passes the limit of 6% that was set beforehand, as do its trends."], "members": [{"member": "Rh(C2H4)2 (L = C2H4, ethylene)", "ωB97M-V": 13.2}, {"member": "Rh(CO)2 (L = CO, carbonyl)", "ωB97M-V": 9.92}, {"member": "Rh(PF3)2 (L = PF3, trifluorophosphine)", "ωB97M-V": 12.5}]}]}